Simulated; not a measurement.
{"formula": "FeRhPtGa", "space_group": "I-4m2", "property": "band gap", "method": {"name": "HSE06, without phonons or spin–orbit coupling", "program": "dft", "known_error": "In our tests HSE06 closed several narrow gaps, of up to 0.3 eV, and an optical one of 0.75 eV. A zero can also be false where the real crystal has a lower symmetry."}, "notes": ["The remaining notes are on the crystal's structure and ground state.", "r²SCAN puts the magnetic metals Cr, Fe and Co too low in energy beside many of their compounds, so one that has been made can seem unstable, most of all where that element is among its competing phases.", "r²SCAN can give a metal moments that are too large, or that the real one lacks, and can choose the wrong order."], "values": {"band_gap_eV": 0.0}, "structure": {"cell": {"a": 3.997, "c": 6.94}, "sites": [["Fe", "2a", 0, 0, 0], ["Rh", "2c", 0, 0.5, 0.25], ["Pt", "2d", 0, 0.5, 0.75], ["Ga", "2b", 0, 0, 0.5]], "relaxed_in": "r²SCAN", "starting_structure": "a calculated one from the Alexandria database"}, "ground_state": {"method": "r²SCAN", "program": "dft", "energy_above_hull_meV_per_atom": 9, "band_gap_eV": 0.0, "band_gap_with_spin_orbit_eV": 0.0, "magnetic_order": "ferromagnetic"}, "notes_on_the_results": {"notes": ["Neither spin has a gap at the Fermi level in HSE06.", "The remaining notes are on the crystal's structure and ground state.", "The crystal's relaxation began in space group F-43m with 4 atoms in the primitive cell, and didn't keep that symmetry."]}, "run_times": {"this_property": ["HSE06 single point with band energies (4 atoms, 245 k-points, bands at 14 k-points, spin-polarised): 19 s on 16 vCPUs (AMD EPYC).", "HSE06 single point (4 atoms, 245 k-points, spin-polarised): 14 s on 16 vCPUs (AMD EPYC).", "Together these used 8.8 vCPU-minutes."]}}